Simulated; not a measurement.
{"formula": "Cu4ZnFeGe2S8", "space_group": "Amm2", "property": "magnetic ordering temperature, exchange couplings and magnons", "method": {"name": "r²SCAN fit to collinear orders' energies, with a classical Monte Carlo", "program": "The DFT code and UppASD 6.0.2", "known_error": "On insulators in our tests, it came within a quarter of the measured ordering temperature for 8 of 17, and was mostly too high."}, "notes": ["These values belong to the calculated collinear order, which may well not be the real one, and another order would have others.", "The couplings are from the energies of collinear orders, with the relaxed crystal held. 10 runs were made, in cells of up to 32 atoms. The k-meshes have 30 to 36 points.", "The Curie–Weiss temperature is much rougher than an ordering temperature, and can have the wrong sign where couplings compete.", "With the same couplings, quantum spins S would have mean-field and Curie–Weiss temperatures (S + 1)/S times as large as these classical ones.", "For Cr, Mn, Fe and Ni, r²SCAN's couplings are about 1.2 to 2.2 times too strong (judging by Alaei et al., arXiv:2504.15764). Classical spins order too low, which partly hides that in the temperature.", "The remaining notes are on the crystal's structure and ground state.", "r²SCAN can choose the wrong magnetic order, or give one to a crystal that really has none."], "caution": "Some of these results are doubtful; see the notes after them.", "structure": {"cell": {"a": 7.487, "b": 7.488, "c": 10.534}, "sites": [["Cu", "8f", 0.2512, 0.2492, 0], ["Zn", "2a", 0, 0, 0.2499], ["Fe", "2b", 0.5, 0, 0.7504], ["Ge", "2a", 0, 0, 0.7513], ["Ge", "2b", 0.5, 0, 0.2488], ["S", "4c", 0.2459, 0, 0.8761], ["S", "4c", 0.258, 0, 0.3769], ["S", "4d", 0, 0.2422, 0.6224], ["S", "4e", 0.5, 0.2457, 0.1248]], "relaxed_in": "r²SCAN", "starting_structure": "a calculated one from the Materials Project"}, "values": {"neel_temperature_K": null}, "ground_state": {"method": "r²SCAN", "program": "dft", "energy_above_hull_meV_per_atom": 2, "magnetic_order": "antiferromagnetic"}, "notes_on_the_results": {"notes": ["The fit is too poor for any of the figures below to be given as a value. Such a misfit comes from couplings of more than two spins, from orbitals that are filled differently in different orders, or from longer couplings than could be fitted.", "They are fitted to E = −Σ J e·e over pairs of unit vectors, so a positive J favours parallel spins. There are 3 couplings, out to 7.5 Å, which take in those of longer bonds. The fit misses the energies by 0.59 meV per spin, where those energies span 9.8 meV per spin. The spins are Fe 4.0 μB, by the orders' net moments.", "The chief couplings in meV, each with the first atom's number of such neighbours and how their spins lie: Fe–Fe −0.59 (4 at 6.46 Å, half opposed), −2.62 (2 at 7.49 Å, opposed), −1.57 (2 at 7.49 Å, opposed).", "All of one atom's couplings add up to: Fe +8.37 meV. In such a sum each counts as positive where it favours this order. In the model, parallel spins lie 9.5 meV per spin above this order, with the structure held.", "Cooled in UppASD, the model ends in a spiral or canted state, 0.11 meV per spin below this order. That gain is 2.5% of the cooled state's energy. In that state the Fe–Fe pairs at 6.46 Å that are parallel in this order have a mean cosine of −0.14, and the Fe–Fe pairs at 6.46 Å that are opposed in this order have a mean cosine of −0.17. The gain is under twice what the fit misses its own energies by, so it doesn't show which state is really lower.", "In a classical Monte Carlo (UppASD) the cooled state orders at 17 K, against 33 K in mean field. That state isn't the collinear order that was calculated. The Curie–Weiss temperature is −41 K.", "The remaining notes are on the crystal's structure and ground state.", "Without a U, the gap in r²SCAN of a compound with moments on an open d shell can be several times too narrow."]}, "run_times": {"this_property": ["r²SCAN single point, 10 runs (32 atoms, spin-polarised): from 24 s (32 k-points) to 54 s (36 k-points) on 16 vCPUs (AMD EPYC), summing to 6.0 min.", "UppASD, classical Heisenberg Monte Carlo temperature scan with the model's ground state (2 spins and 8 couplings per cell, supercells of some thousands of spins): 33 s on 16 vCPUs (Intel Xeon).", "Together these used 1.8 vCPU-hours."]}}